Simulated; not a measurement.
{"formula": "CrSi", "space_group": "P4/nmm", "property": "plasma frequency and Fermi velocity", "method": {"name": "r²SCAN", "program": "The DFT code and BoltzTraP2 26.3.1", "known_error": "In our tests on 28 metals, its plasma frequencies missed the measured ones by 13% in the median and were mostly too high, most of all in the magnets Fe and FeSn, at 1.7 and 2.6 times the measured."}, "notes": ["BoltzTraP2 interpolated the bands from 942 irreducible k-points. The sums over the Fermi surface are at 300 K, without spin–orbit coupling. The plasma frequency is Drude's, unscreened. All electrons are taken to have one mean free path λ, which isn't calculated. Correlations that make electrons heavier are left out.", "The remaining notes are on the crystal's structure and ground state.", "r²SCAN puts the magnetic metals Cr, Fe and Co too low in energy beside many of their compounds, so one that has been made can seem unstable, most of all where that element is among its competing phases."], "caution": "The crystal's structure or ground state is in some doubt; see the notes after the results.", "values": {"plasma_frequency_eV": 3.19, "rms_fermi_velocity_1e5_m_per_s": 3.97, "resistivity_times_mean_free_path_1e-16_ohm_m2": 19.7, "lowest_plasma_frequency_eV": 2.42, "highest_plasma_frequency_eV": 3.51, "resistivity_times_mean_free_path_along_best_axis_1e-16_ohm_m2": 16.8, "resistivity_times_mean_free_path_along_worst_axis_1e-16_ohm_m2": 30.1}, "structure": {"origin_choice": 2, "cell": {"a": 3.007, "c": 5.116}, "sites": [["Cr", "2c", 0.25, 0.25, 0.1388], ["Si", "2c", 0.25, 0.25, 0.6341]], "relaxed_in": "r²SCAN", "starting_structure": "a calculated one from the Alexandria database"}, "ground_state": {"method": "r²SCAN", "program": "dft", "energy_above_hull_meV_per_atom": 97, "magnetic_order": "none"}, "notes_on_the_results": {"notes": ["The plasma frequency is 3.51 eV in the ab plane and 2.42 along c, with a root mean square of 3.19. On their own k-mesh, these sums have 0.29 states per eV and atom at the Fermi level.", "The resistivity times λ is 16.8 × 10⁻¹⁶ Ω m² in the ab plane and 30.1 along c, with a harmonic mean of 19.7.", "The remaining notes are on the crystal's structure and ground state.", "Another structure of this formula, a measured one (COD 1010034) in space group P2_13, lies 27 meV per atom below the crystal."]}, "run_times": {"this_property": ["r²SCAN single point with band energies, 5 runs (4 atoms, 968 k-points): from 7 s (bands at 147 k-points) to 13 s (bands at 942 k-points) on 4 vCPUs (AMD EPYC), summing to 45 s.", "BoltzTraP2, band interpolation and Boltzmann transport, 3 runs (4 atoms, 4 bands): from 5 s (147 irreducible k-points) to 12 s (942 irreducible k-points) on 4 vCPUs (AMD EPYC), summing to 24 s.", "Together these used 4.6 vCPU-minutes."]}}